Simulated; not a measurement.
{"formula": "C3H7NO2", "space_group": "P2_12_12_1", "property": "refractive index and optical absorption", "method": {"name": "r²SCAN+rVV10 by independent particles, moved to HSE06's gap, without excitons, local fields, phonons or spin–orbit coupling", "program": "dft", "known_error": "In our tests on three crystals of molecules or rare-gas atoms the refractive index was 6 to 9% too high, partly because their relaxed cells are denser than the measured ones."}, "notes": ["Local fields, which are strong in a molecule or a molecular ion, would lower the index most along its bonds, and can halve the birefringence, though they hardly changed a carbonate's.", "The onsets rest on HSE06's gap, which is too narrow in such crystals, and leave out excitons, which lower a real edge and so take back much of that error, or reverse it. In our two tests, that gap lay 0.3 and 0.4 eV above the measured edge of absorption.", "The remaining notes are on the crystal's structure and ground state.", "In a crystal of molecules, the gap in r²SCAN+rVV10 was typically 35 to 45% narrower than by G₀W₀ in our tests."], "caution": "The crystal's structure or ground state is in some doubt; see the notes after the results.", "structure": {"cell": {"a": 6.135, "b": 7.872, "c": 8.65}, "sites": [["C", "4a", 0.0425, 0.096, 0.0967], ["C", "4a", 0.2341, 0.4677, 0.5746], ["C", "4a", 0.1912, 0.0553, 0.2327], ["H", "4a", 0.0766, 0.3481, 0.396], ["H", "4a", 0.0943, 0.6736, 0.3645], ["H", "4a", 0.0849, 0.889, 0.9497], ["H", "4a", 0.1319, 0.1675, 0.0091], ["H", "4a", 0.1997, 0.5682, 0.6579], ["H", "4a", 0.27, 0.3487, 0.6333], ["H", "4a", 0.1298, 0.4963, 0.0004], ["O", "4a", 0.2414, 0.1814, 0.3173], ["O", "4a", 0.2527, 0.9063, 0.2515], ["N", "4a", 0.0385, 0.4395, 0.4781]], "relaxed_in": "r²SCAN+rVV10", "starting_structure": "a measured one, of the deuterated compound, from the Crystallography Open Database"}, "values": {"refractive_index_at_long_wavelengths": 1.56, "electronic_permittivity": 2.44, "refractive_index_at_589_nm": 1.57, "refractive_index_at_589_nm_by_polarisation": {"along a": 1.52, "along b": 1.64, "along c": 1.55}, "birefringence_at_long_wavelengths": 0.113, "birefringence_at_589_nm": 0.121, "abbe_number": 66, "onset_of_direct_absorption_at_1_per_μm_eV": 7.12, "onset_above_band_gap_eV": 0.09, "onset_of_direct_absorption_at_10_per_μm_eV": 7.34, "direct_absorption_at_589_nm_per_μm": 0, "efficiency_of_an_ideal_solar_cell_0.5_μm_thick_by_direct_absorption_percent": 0.0}, "ground_state": {"method": "r²SCAN+rVV10", "program": "dft", "energy_above_hull_meV_per_atom": 116, "magnetic_order": "none"}, "notes_on_the_results": {"notes": ["Every transition is moved up by 1.37 eV, which makes the least direct gap 7.05 eV, as in HSE06. That is also its band gap, to within 0.02 eV.", "The transition across r²SCAN+rVV10's least direct gap, at Γ, is forbidden or nearly so: its Kane energy 2|p|²/m is under 0.01 eV. The first transition at that point whose mean Kane energy is 1 eV or more lies 0.78 eV higher.", "The polarisations' onsets lie close together: their spread, from where one reaches 1 per μm to where all do, is 0.07 eV.", "Up to 14 eV, the mean ε₂, smoothed by 0.1 eV, has peaks of 3.3 at 8.1 eV, 1.8 at 10.3 eV and 1.8 at 11.1 eV.", "The remaining notes are on the crystal's structure and ground state.", "The crystal's relaxation moved far from the starting structure.", "Its volume ends 10% smaller and its cell's a ends 10% shorter than in the measured structure from which it began. The calculation leaves out thermal and zero-point expansion.", "Another structure of this formula, a measured one (COD 4501605) in space group Pna2_1, made of separate C₃H₇O₂N molecules whose atoms are bonded differently, lies 41 meV per atom below the crystal."]}, "run_times": {"this_property": ["HSE06 single point with band energies (52 atoms, 3×3×3 k-mesh, bands at 8 k-points): 51 s on 16 vCPUs (Intel Xeon).", "r²SCAN+rVV10 single point with independent-particle optics (52 atoms, 54 k-points, 190 bands, k·p interpolation between the k-points): 36 s on 16 vCPUs (Intel Xeon).", "r²SCAN+rVV10 single point with independent-particle optics (52 atoms, 54 k-points, 1 k-point for the optics, 84 empty bands): 18 s on 16 vCPUs (AMD EPYC).", "Together these used 28 vCPU-minutes."]}}